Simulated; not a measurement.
{"formula": "LaCuGa2Al4", "space_group": "P4/mmm", "property": "optical response and colour of a metal", "method": {"name": "r²SCAN", "program": "dft", "known_error": "In our tests on 21 metals, its reflectance near 633 nm missed the measured one by 4 percentage points in the median, but by 19 to 28 in copper, TiN and AuAl₂, and in an earlier test by 38 in VN."}, "notes": ["The spectrum is that of independent particles, without local fields or spin–orbit coupling. The free electrons' damping isn't calculated, but taken as 0.1 eV. The transitions between bands are smeared by 0.1 eV, and their lifetimes, which would smooth peaks and dips, are left out.", "A reflectance is a flat surface's at normal incidence, and the colour is that of its mirror reflection in daylight. They and ε are means over polarisations. The film is free-standing and has that mean ε, and the sunlight is AM1.5G. The sphere is far smaller than the wavelength, and a value for a range is a mean over photon energy. The dip is the lowest clear local minimum from 390 to 750 nm, and its place is only rough.", "r²SCAN misplaces the f levels of La, so the transitions from or to them are unreliable.", "The lowest plasmon is taken as the first energy at which ε₁ rises through zero with an ε₂ under 2, or under 5 if that zero is sharp. The strongest peak of energy loss can lie far higher. Over 8 eV ε₁ often grazes zero, so the plasmon can be many eV wide, and another zero could have counted. Its energy hasn't been tested against measurement."], "values": {"unscreened_plasma_energy_of_free_electrons_eV": 3.88, "least_unscreened_plasma_energy_over_polarisations_eV": 3.43, "polarisation_of_plasmon_and_onset": "across c", "lowest_plasmon_eV": 14.39, "interband_onset_eV": null, "reflectance_percent": {"450 nm": 56, "550 nm": 53, "633 nm": 55, "650 nm": 56}, "permittivity_at_633_nm": {"ε1": 1.5, "ε2": 22}, "dip_in_reflectance": {"wavelength_nm": 570, "reflectance_percent": 52}, "interband_ε2": {"0.5 eV": 63, "0.75 eV": 53, "1 eV": 31, "1.25 eV": 34, "1.5 eV": 30, "2 eV": 22, "3 eV": 28, "5 eV": 7.8}, "colour_CIELAB": {"L*": 79, "a*": 1, "b*": -3, "C*": 3}, "sunlight_absorbed_by_an_opaque_piece_percent": 40, "daylight_through_a_10_nm_film_percent": 19, "width_of_hyperbolic_range_eV": 0.0, "absorption_of_a_small_sphere_in_water_um2_per_um3": {"400 to 700 nm": 9.9, "700 to 1350 nm": 4.4}, "mean_interband_ε2_from_800_to_2500_nm": 41}, "structure": {"cell": {"a": 4.295, "c": 8.021}, "sites": [["La", "1a", 0, 0, 0], ["Cu", "1b", 0, 0, 0.5], ["Ga", "2h", 0.5, 0.5, 0.1523], ["Al", "4i", 0, 0.5, 0.3333]], "relaxed_in": "r²SCAN", "starting_structure": "a guess, made by putting other elements into another crystal's structure, and relaxing or resizing it with learned potentials"}, "ground_state": {"method": "r²SCAN", "program": "dft", "energy_above_hull_meV_per_atom": 0, "magnetic_order": "none"}, "notes_on_the_results": {"notes": ["The free electrons' plasma energy is 3.88 eV (4.1 across c and 3.4 along c). The plasmon is given for light polarised across c, where the crystal conducts best. That polarisation's ε₁ first rises through zero at 1.11 eV, but with an ε₂ of 36 that is too damped to count as a plasmon. The lowest zero that is sharp, or has little loss, is the plasmon at 14.39 eV.", "Up to 8 eV, the mean ε₂ of the transitions between bands has a local peak of 28 at 3.0 eV. For light polarised across c, the ε₂ of the transitions between bands is already over 1 at 0.3 eV, the lowest energy that is looked at, so no onset is given. A clear window, in which it stays under 1 just above the plasmon, is looked for only where the plasmon lies under 5 eV.", "At 633 nm, by axis, ε is −2.3 + 22i across c and 9.2 + 23i along c. Depending on the polarisation, it reflects 57% across c and 51% along c, a contrast of 6 points.", "The absorption of a small sphere of it in water has no strong, clear peak between 0.5 and 5 eV, but rises to 57 μm² per μm³ by 5 eV. The sphere's plasmon needs ε₁ near −3.5 and a small ε₂.", "From 1.30 eV to 2.05 eV, ε₁ is negative for one polarisation and positive for another, and that is the widest of several such stretches. But to count as hyperbolic it has to be larger in size than ε₂ in both, and no such range is 0.05 eV wide. Within that stretch it comes nearest at 1.72 eV, where ε is −5.0 + 28i across c and 9.0 + 24i along c."]}, "run_times": {"this_property": ["r²SCAN single point with independent-particle optics (8 atoms, 392 k-points, 56 empty bands): 8.2 min on 4 vCPUs (AMD EPYC)."]}}